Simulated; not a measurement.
{"formula": "MnV2O4", "space_group": "Fd-3m", "property": "the elastic constants, and the bulk, shear and Young's moduli, in a hybrid", "method": {"name": "small strains in a hybrid, starting from the crystal as relaxed in B3LYP", "program": "dft", "run_in": "B3LYP", "in_general": "The crystal is strained slightly along each independent direction, in the hybrid that relaxed it and its own magnetic order. Each cell's atoms are relaxed on a coarse k-mesh, and r²SCAN's change of stress on a fine one corrects for that, except in a magnetic or correlated insulator, or where a strain nearly closes r²SCAN's gap. The moduli are Hill's means at 0 K. The DFT code relaxes the crystal and each strained cell's atoms, and gives the stresses. Our own scripts combine them and fit the constants."}, "caution": "Some of these results are doubtful; see the notes after them.", "values": {"bulk_modulus_in_GPa": null, "shear_modulus_in_GPa": null, "Young's_modulus_in_GPa": null}, "structure": {"origin_choice": 2, "cell": {"a": 8.578}, "sites": [["Mn", "8a", 0.125, 0.125, 0.125], ["V", "16d", 0.5, 0.5, 0.5], ["O", "32e", 0.263, 0.263, 0.263]], "relaxed_in": "B3LYP", "starting_structure": "a measured one from the Crystallography Open Database"}, "notes_on_the_results": {"notes": ["There are no reliable elastic constants in B3LYP. A strained cell lies 2.5 meV per atom lower than it would if its stress were linear in the strain, so the stresses give no reliable elastic constants. That can happen where a strain lets an open shell's orbitals or spins settle into another state, or where the crystal is near an instability.", "A linear fit to the stresses all the same gives, in GPa, C₁₁ = 207, C₁₂ = 148, C₄₄ = 74.1 (atoms relaxed under strains of about 1%, averaged over magnetic domains). Hill's mean of those gives a bulk modulus of 167 GPa and a shear modulus of 51.2 GPa. These numbers may be far off, and don't count as results."]}, "run_times": {"this_calculation": ["B3LYP relaxation in a fixed cell for the elastic constants, 5 runs (14 atoms, 4×4×4 k-mesh, spin-polarised): from 38 s (2 steps) to 5.6 min (11 steps) on 16 vCPUs, summing to 16 min."]}}